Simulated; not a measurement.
{"formula": "MgCdS2", "space_group": "Pna2_1", "property": "infrared spectrum", "method": {"name": "r²SCAN, from the harmonic vibrations at Γ and the Born charges", "program": "dft", "known_error": "In our tests of r²SCAN on 200 measured infrared and Raman lines of 41 crystals, half of the frequencies were within 1.6% and nine in ten within 7%, soft ones worst, but no intensity was compared with a measurement."}, "notes": ["By symmetry, the optical modes are 12A2, seen in Raman spectra alone; and 11A1 + 11B1 + 11B2, seen in both Raman and infrared spectra.", "Only a few kinds of bond are examined in naming a mode's motion, so it may also stretch others.", "The lines are at their harmonic, transverse frequencies. Stability away from Γ wasn't calculated. Intensities are areas, averaged over directions and for a mole of the formula as it's written. A relative one has the largest as 100, and is null where symmetry forbids the line. Brackets give the direction of the field that is absorbed. Only the main shares of the kinetic energy are given.", "The remaining notes are on the crystal's structure and ground state.", "The gap in r²SCAN is typically 20 to 30% too narrow, by our tests."], "caution": "Some of these results are doubtful; see the notes after them.", "values": {"infrared_active_lines": 33, "strongest_line_cm-1": 324, "its_intensity_km_per_mol": 194, "total_intensity_km_per_mol": 1308, "highest_polar_longitudinal_frequency_cm-1": 397, "lines": [{"frequency_cm-1": 51, "symmetry": "A1 (∥ c)", "relative_intensity": 0, "raman_active": true, "kinetic_energy": "Cd 80%, S 17%"}, {"frequency_cm-1": 52, "symmetry": "B1 (∥ a)", "relative_intensity": 0, "raman_active": true, "kinetic_energy": "Cd 71%, S 22%"}, {"frequency_cm-1": 54, "symmetry": "A2", "relative_intensity": null, "raman_active": true, "kinetic_energy": "Cd 74%, S 21%"}, {"frequency_cm-1": 64, "symmetry": "A2", "relative_intensity": null, "raman_active": true, "kinetic_energy": "Cd 85%"}, {"frequency_cm-1": 68, "symmetry": "A1 (∥ c)", "relative_intensity": 0, "raman_active": true, "kinetic_energy": "Cd 80%, S 15%"}, {"frequency_cm-1": 76, "symmetry": "B2 (∥ b)", "relative_intensity": 0, "raman_active": true, "kinetic_energy": "Cd 80%, S 15%"}, {"frequency_cm-1": 76, "symmetry": "B1 (∥ a)", "relative_intensity": 0, "raman_active": true, "kinetic_energy": "Cd 74%, S 18%"}, {"frequency_cm-1": 83, "symmetry": "B2 (∥ b)", "relative_intensity": 0, "raman_active": true, "kinetic_energy": "Cd 85%"}, {"frequency_cm-1": 90, "symmetry": "A2", "relative_intensity": null, "raman_active": true, "kinetic_energy": "Cd 80%"}, {"frequency_cm-1": 108, "symmetry": "A1 (∥ c)", "relative_intensity": 1, "raman_active": true, "kinetic_energy": "S 47%, Mg 42%"}, {"frequency_cm-1": 114, "symmetry": "B1 (∥ a)", "relative_intensity": 5, "raman_active": true, "kinetic_energy": "S 36%, Mg 33%, Cd 30%"}, {"frequency_cm-1": 122, "symmetry": "A2", "relative_intensity": null, "raman_active": true, "kinetic_energy": "S 49%, Mg 47%"}, {"frequency_cm-1": 123, "symmetry": "A1 (∥ c)", "relative_intensity": 5, "raman_active": true, "kinetic_energy": "S 41%, Mg 37%, Cd 23%"}, {"frequency_cm-1": 135, "symmetry": "B2 (∥ b)", "relative_intensity": 4, "raman_active": true, "kinetic_energy": "S 38%, Mg 36%, Cd 26%"}, {"frequency_cm-1": 169, "symmetry": "B1 (∥ a)", "relative_intensity": 0, "raman_active": true, "kinetic_energy": "S 46%, Mg 29%, Cd 25%"}, {"frequency_cm-1": 170, "symmetry": "A2", "relative_intensity": null, "raman_active": true, "kinetic_energy": "S 46%, Mg 32%, Cd 22%"}, {"frequency_cm-1": 207, "symmetry": "A1 (∥ c)", "relative_intensity": 16, "raman_active": true, "kinetic_energy": "S 45%, Mg 29%, Cd 25%", "motion": "stretches Cd–S"}, {"frequency_cm-1": 207, "symmetry": "B2 (∥ b)", "relative_intensity": 26, "raman_active": true, "kinetic_energy": "S 46%, Mg 31%, Cd 23%", "motion": "stretches Cd–S"}, {"frequency_cm-1": 213, "symmetry": "A2", "relative_intensity": null, "raman_active": true, "kinetic_energy": "S 62%, Mg 31%"}, {"frequency_cm-1": 214, "symmetry": "B1 (∥ a)", "relative_intensity": 3, "raman_active": true, "kinetic_energy": "S 51%, Mg 28%, Cd 20%", "motion": "stretches Cd–S"}, {"frequency_cm-1": 225, "symmetry": "B2 (∥ b)", "relative_intensity": 0, "raman_active": true, "kinetic_energy": "S 46%, Mg 36%, Cd 19%", "motion": "stretches Cd–S"}, {"frequency_cm-1": 252, "symmetry": "A1 (∥ c)", "relative_intensity": 1, "raman_active": true, "kinetic_energy": "S 86%", "motion": "stretches Cd–S"}, {"frequency_cm-1": 253, "symmetry": "A2", "relative_intensity": null, "raman_active": true, "kinetic_energy": "S 83%", "motion": "stretches Cd–S"}, {"frequency_cm-1": 257, "symmetry": "B1 (∥ a)", "relative_intensity": 9, "raman_active": true, "kinetic_energy": "S 87%", "motion": "stretches Cd–S"}, {"frequency_cm-1": 259, "symmetry": "A1 (∥ c)", "relative_intensity": 73, "raman_active": true, "kinetic_energy": "S 83%", "motion": "stretches Cd–S"}, {"frequency_cm-1": 264, "symmetry": "B1 (∥ a)", "relative_intensity": 85, "raman_active": true, "kinetic_energy": "S 82%", "motion": "stretches Cd–S"}, {"frequency_cm-1": 265, "symmetry": "B2 (∥ b)", "relative_intensity": 25, "raman_active": true, "kinetic_energy": "S 90%", "motion": "stretches Cd–S"}, {"frequency_cm-1": 267, "symmetry": "A2", "relative_intensity": null, "raman_active": true, "kinetic_energy": "S 86%", "motion": "stretches Cd–S"}, {"frequency_cm-1": 271, "symmetry": "B2 (∥ b)", "relative_intensity": 3, "raman_active": true, "kinetic_energy": "S 97%"}, {"frequency_cm-1": 272, "symmetry": "A1 (∥ c)", "relative_intensity": 2, "raman_active": true, "kinetic_energy": "S 99%", "motion": "stretches Cd–S"}, {"frequency_cm-1": 280, "symmetry": "A2", "relative_intensity": null, "raman_active": true, "kinetic_energy": "S 90%", "motion": "stretches Cd–S"}, {"frequency_cm-1": 286, "symmetry": "B2 (∥ b)", "relative_intensity": 9, "raman_active": true, "kinetic_energy": "S 93%", "motion": "stretches Cd–S and Mg–S"}, {"frequency_cm-1": 289, "symmetry": "B1 (∥ a)", "relative_intensity": 7, "raman_active": true, "kinetic_energy": "S 91%", "motion": "stretches Cd–S"}, {"frequency_cm-1": 317, "symmetry": "A1 (∥ c)", "relative_intensity": 71, "raman_active": true, "kinetic_energy": "Mg 62%, S 37%", "motion": "stretches Mg–S"}, {"frequency_cm-1": 324, "symmetry": "B2 (∥ b)", "relative_intensity": 100, "raman_active": true, "kinetic_energy": "Mg 58%, S 42%", "motion": "stretches Mg–S"}, {"frequency_cm-1": 332, "symmetry": "B1 (∥ a)", "relative_intensity": 2, "raman_active": true, "kinetic_energy": "Mg 56%, S 44%", "motion": "stretches Mg–S"}, {"frequency_cm-1": 333, "symmetry": "B2 (∥ b)", "relative_intensity": 0, "raman_active": true, "kinetic_energy": "Mg 58%, S 42%", "motion": "stretches Mg–S"}, {"frequency_cm-1": 338, "symmetry": "A2", "relative_intensity": null, "raman_active": true, "kinetic_energy": "Mg 55%, S 45%", "motion": "stretches Mg–S"}, {"frequency_cm-1": 340, "symmetry": "A2", "relative_intensity": null, "raman_active": true, "kinetic_energy": "Mg 53%, S 47%", "motion": "stretches Mg–S"}, {"frequency_cm-1": 341, "symmetry": "A1 (∥ c)", "relative_intensity": 61, "raman_active": true, "kinetic_energy": "S 50%, Mg 50%", "motion": "stretches Mg–S"}, {"frequency_cm-1": 342, "symmetry": "B1 (∥ a)", "relative_intensity": 9, "raman_active": true, "kinetic_energy": "Mg 57%, S 43%", "motion": "stretches Mg–S"}, {"frequency_cm-1": 344, "symmetry": "B2 (∥ b)", "relative_intensity": 55, "raman_active": true, "kinetic_energy": "Mg 51%, S 49%", "motion": "stretches Mg–S"}, {"frequency_cm-1": 346, "symmetry": "A1 (∥ c)", "relative_intensity": 2, "raman_active": true, "kinetic_energy": "Mg 53%, S 47%", "motion": "stretches Mg–S"}, {"frequency_cm-1": 349, "symmetry": "A2", "relative_intensity": null, "raman_active": true, "kinetic_energy": "Mg 56%, S 44%", "motion": "stretches Mg–S"}, {"frequency_cm-1": 351, "symmetry": "B1 (∥ a)", "relative_intensity": 98, "raman_active": true, "kinetic_energy": "Mg 51%, S 49%", "motion": "stretches Mg–S"}]}, "structure": {"cell": {"a": 7.085, "b": 8.175, "c": 6.623}, "sites": [["Mg", "4a", 0.0823, 0.1255, 0], ["Cd", "4a", 0.0853, 0.6244, 0.0002], ["S", "4a", 0.0766, 0.1184, 0.37], ["S", "4a", 0.0893, 0.6317, 0.3858]], "relaxed_in": "r²SCAN", "starting_structure": "a calculated one from the Alexandria database"}, "ground_state": {"method": "r²SCAN", "program": "dft", "energy_above_hull_meV_per_atom": 11, "magnetic_order": "none"}, "notes_on_the_results": {"notes": ["The second strongest line, at 351 cm⁻¹, is 98% as strong as the strongest, so a small error could make them change places.", "The Born charges, as means over directions and each element's atoms, are 1.93 for Mg, 2.10 for Cd and −2.02 for S."]}, "run_times": {"this_property": ["r²SCAN DFPT Γ-point phonons, permittivity and Born charges with their ground state (16 atoms, 48 k-points, further k-points of its own for the field's response): 2.8 min on 16 vCPUs (Intel Xeon)."]}}